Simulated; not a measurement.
{"formula": "Li3CrO4", "space_group": "Pc", "property": "electric field gradients and quadrupole couplings", "method": {"name": "r²SCAN+U (U = 1 eV on Cr)", "program": "dft", "known_error": "In our tests on 74 crystals, none a known magnet or with a U, 83 quadrupole couplings lay typically 10% from the measured ones, but small ones can be far off, and in four salts with nearly degenerate d orbitals Fe's Mössbauer splittings were mostly 1.6 to 3 times too large."}, "notes": ["The gradients are for atoms at rest. Vzz is the tensor's principal value of largest size. A coupling is the size of eQVzz/h, for the isotope's tabulated quadrupole moment Q (Stone, IAEA, INDC(NDS)-0833, 2021). A site's number counts its element's sites in the structure's order.", "The gradients are those of the magnetic state, whose order, uneven filling of the orbitals or slight distortion can give a site a gradient or an asymmetry that the structure's symmetry forbids. Where it makes a site's atoms differ, the largest is given. An NQR line leaves out the hyperfine field of that order, which would split it.", "The remaining notes are on the crystal's structure and ground state.", "r²SCAN+U can choose the wrong magnetic order, or give one to a crystal that really has none.", "With a U, an order of the d orbitals can distort a crystal far more than it really does."], "caution": "Some of these results are doubtful; see the notes after them.", "structure": {"cell": {"a": 4.921, "b": 5.381, "c": 7.972, "beta": 128.1}, "sites": [["Li", "2a", 0, 0.1614, 0], ["Li", "2a", 0.2536, 0.3348, 0.7513], ["Li", "2a", 0.7453, 0.3312, 0.2461], ["Cr", "2a", 0.508, 0.1704, 0.4992], ["O", "2a", 0.1706, 0.3139, 0.2735], ["O", "2a", 0.395, 0.1298, 0.9951], ["O", "2a", 0.6288, 0.3188, 0.7242], ["O", "2a", 0.8549, 0.1785, 0.5006]], "relaxed_in": "r²SCAN+U (U = 1 eV on Cr)", "starting_structure": "a calculated one from the Materials Project"}, "values": {"sites": {"Li1": {"Vzz_1e21_V_per_m2": -0.067, "asymmetry": 0.73, "Vzz_axis": "at 29° to its shortest bond (to O)", "isotope": "7Li", "quadrupole_coupling_size_MHz": 0.065, "highest_NQR_line_MHz": 0.035}, "Li2": {"Vzz_1e21_V_per_m2": -0.047, "asymmetry": 0.66, "Vzz_axis": "at 86° to its shortest bond (to O)", "isotope": "7Li", "quadrupole_coupling_size_MHz": 0.045, "highest_NQR_line_MHz": 0.024}, "Li3": {"Vzz_1e21_V_per_m2": -0.024, "asymmetry": 0.47, "Vzz_axis": "at 57° to its shortest bond (to O)", "isotope": "7Li", "quadrupole_coupling_size_MHz": 0.023, "highest_NQR_line_MHz": 0.012}, "Cr": {"Vzz_1e21_V_per_m2": 9.76, "asymmetry": 0.25, "isotope": "53Cr", "quadrupole_coupling_size_MHz": 35.4, "highest_NQR_line_MHz": 17.9}, "O1": {"Vzz_1e21_V_per_m2": -4.75, "asymmetry": 0.93, "isotope": "17O", "quadrupole_coupling_size_MHz": 2.94, "highest_NQR_line_MHz": 0.787}, "O2": {"Vzz_1e21_V_per_m2": -4.62, "asymmetry": 0.96, "isotope": "17O", "quadrupole_coupling_size_MHz": 2.86, "highest_NQR_line_MHz": 0.762}, "O3": {"Vzz_1e21_V_per_m2": -4.53, "asymmetry": 0.93, "isotope": "17O", "quadrupole_coupling_size_MHz": 2.8, "highest_NQR_line_MHz": 0.75}, "O4": {"Vzz_1e21_V_per_m2": 4.94, "asymmetry": 0.95, "isotope": "17O", "quadrupole_coupling_size_MHz": 3.06, "highest_NQR_line_MHz": 0.815}}}, "ground_state": {"method": "r²SCAN+U", "program": "dft", "energy_above_hull_meV_per_atom": 0, "magnetic_order": "ferromagnetic"}, "notes_on_the_results": {"notes": ["Where the asymmetry is near 1, Vzz's sign and axis say little.", "The remaining notes are on the crystal's structure and ground state.", "The crystal's structure is within 0.1 Å of space group Pmn2_1.", "The crystal's relaxation began in space group Pmn2_1 with 16 atoms in the primitive cell, and didn't keep that symmetry.", "The electrons with a U may settle in several states, and this is the lowest that a search found in this cell.", "In our tests on oxides of tetravalent or pentavalent Cr, so narrow a gap in r²SCAN with a U was typically a quarter of HSE06's. So it may be several times too narrow, though the only one that we could set against measurement was too wide."]}, "run_times": {"this_property": ["r²SCAN+U single point with electric field gradients (16 atoms, 240 k-points, spin-polarised): 56 s on 16 vCPUs (Intel Xeon)."]}}